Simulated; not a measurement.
{"formula": "Ge5Si11", "space_group": "P1", "property": "point defect", "of": {"defect": "B on Ge's site", "site": ["Ge", "1a", 0, 0, 0]}, "method": {"name": "r²SCAN supercell at one k-point, searched from several starting structures in PBEsol, corrected for its size, and set against HSE06's band edges", "program": "VASP 6.6.1, with our DFT code for the band edges and the permittivity, and pydefect 0.10.1 for the correction", "known_error": "Twenty-four acceptors' levels were 0.26 eV from measured ones on average, and mostly too deep; formation energies were 0.5 eV off for Schottky and Frenkel pairs, nearly all in halides, and a like calculation of neutral oxygen vacancies was 0.8 eV off."}, "notes": ["Only the nearest neighbours are listed, so longer bonds may be left out."], "values": {"host_band_gap_eV": 1.08, "stable_charges": [0, -1], "transition_levels": [{"charges": "0/-1", "above_valence_band_eV": 0.03, "below_conduction_band_eV": 1.05, "kind": "shallow acceptor"}], "formation_energy_with_fermi_level_at_valence_band_top_eV": {"0": 1.19, "-1": 1.22}, "formation_energy_with_fermi_level_in_mid_gap_eV": 0.68, "growth_for_these_energies": {"favours_the_defect": "most", "chemical_potentials_from_elements_at_0_K_eV": {"B": -0.06, "Ge": 0.0}, "in_equilibrium_with": ["the phases into which the crystal would decompose, in its place", "elemental Si", "solid SiB₃ from the Materials Project"]}}, "structure": {"cell": {"a": 6.746, "b": 10.303, "c": 10.304, "alpha": 81.78, "beta": 83.73, "gamma": 70.9}, "sites": [["Ge", "1a", 0, 0, 0], ["Ge", "1a", 0.0012, 0.2508, 0.2502], ["Ge", "1a", 0.0026, 0.8747, 0.3741], ["Ge", "1a", 0.3693, 0.6746, 0.7389], ["Ge", "1a", 0.3714, 0.4253, 0.4812], ["Ge", "1a", 0.3719, 0.0438, 0.6136], ["Ge", "1a", 0.4946, 0.4347, 0.6924], ["Ge", "1a", 0.5025, 0.1852, 0.4356], ["Ge", "1a", 0.8723, 0.7317, 0.5513], ["Ge", "1a", 0.8784, 0.3564, 0.674], ["Si", "1a", 0.0007, 0.6251, 0.1264], ["Si", "1a", 0.0001, 0.375, 0.8794], ["Si", "1a", 0.3711, 0.2931, 0.8656], ["Si", "1a", 0.3738, 0.547, 0.1103], ["Si", "1a", 0.3793, 0.17, 0.2312], ["Si", "1a", 0.3799, 0.7965, 0.3584], ["Si", "1a", 0.379, 0.9192, 0.9876], ["Si", "1a", 0.4967, 0.8105, 0.562], ["Si", "1a", 0.4994, 0.3132, 0.0637], ["Si", "1a", 0.4984, 0.0608, 0.8182], ["Si", "1a", 0.5018, 0.9369, 0.188], ["Si", "1a", 0.502, 0.5654, 0.3093], ["Si", "1a", 0.5016, 0.6868, 0.9424], ["Si", "1a", 0.8707, 0.2367, 0.0467], ["Si", "1a", 0.8692, 0.9836, 0.7971], ["Si", "1a", 0.8729, 0.8577, 0.1716], ["Si", "1a", 0.8732, 0.4874, 0.2966], ["Si", "1a", 0.874, 0.608, 0.9261], ["Si", "1a", 0.878, 0.1089, 0.4239], ["Si", "1a", 0.9922, 0.7503, 0.7564], ["Si", "1a", 0.9958, 0.4991, 0.4983], ["Si", "1a", 0.9956, 0.1209, 0.6269]], "relaxed_in": "r²SCAN", "starting_structure": "a calculated one from the Open Quantum Materials Database"}, "ground_state": {"method": "r²SCAN", "program": "our DFT code", "energy_above_hull_meV_per_atom": 7, "magnetic_order": "none"}, "notes_on_the_results": {"notes": ["Charges from +1 to −1 were calculated, in a supercell of 64 atoms whose images lie 10.3 Å apart. There, at one mean-value k-point, away from Γ, VASP relaxed eight defect structures with PBEsol, and then, with r²SCAN, the best at each charge that the defect held. A relaxation stops, often at its first step in the second functional, once it is predicted to gain under 4 meV more in the first or 8 meV in the second, and that gain is counted. One that runs out of steps may have up to 50 meV left. The size correction (after Kumagai and Oba) uses a static permittivity of 12.6 to 12.7 by axis. Of three sites it is on the one that is lowest at a charge of −1, by 0.02 and 0.16 eV in PBEsol. Its other charges were started only there, and on another site its levels may differ. Of the ten sites that Ge has, only three were calculated.", "Aligned by the mean electrostatic potential, HSE06's valence-band top lies 0.22 eV below r²SCAN's, and its conduction-band bottom 0.11 eV above r²SCAN's, whose gap is 0.75 eV with the supercell's settings. Unless it is said below, a deep level stays put while those edges move, so its depth changes by that edge's shift.", "The level (0/−1) is shallow: no deeper state of its hole was found by a search that began in PBEsol, and a hydrogen-like model with a calculated band mass of 0.36 free-electron masses binds it by roughly 0.03 eV.", "At a charge of −1, it has 4 Si at 2.09 Å, where Ge had 4 Si at 2.41 Å.", "These energies put the crystal 7 meV per atom above its competing phases of other formulas, which is within the functional's error, so it is taken as level with them, which narrows the chemical potentials' range or fixes them.", "The remaining notes are on the crystal's structure and ground state.", "At its size, the gap in r²SCAN is typically 20 to 40% too narrow, by our tests, and can be under half the real one."]}, "run_times": {"this_property": ["Our DFT code, r²SCAN single point (32 atoms, 18 k-points): 14 s on 16 vCPUs (AMD EPYC).", "Our DFT code, HSE06 single point with band energies (32 atoms, 16 k-points, bands at 7 k-points): 7.6 min on 32 vCPUs (AMD EPYC).", "Our DFT code, r²SCAN single point with band energies (32 atoms, 32 k-points, bands at 4 k-points): 20 s on 16 vCPUs (AMD EPYC).", "Our DFT code, r²SCAN DFPT Γ-point phonons, permittivity and Born charges with their ground state (32 atoms, 40 k-points, 105-point k-mesh for the density and further k-points of its own for the field's response): 24 min on 16 vCPUs (AMD EPYC).", "pydefect, finite-size charge corrections, 7 runs: 2 to 3 s each on 4 vCPUs (AMD EPYC), summing to 15 s.", "Its runs, timed or not, include those on the perfect crystal, and any on an element, but not those behind its hull of competing phases."]}}